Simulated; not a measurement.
{"title": "Later ligand exchange, on β-Si₃N₄(0001) with 6.0 NH₂ and 6.0 NH per nm²: first AlCl₃ monomer binds at N–H and loses Cl as HCl; and in this step the grafted group loses Cl as HCl to another N–H", "sort": "later ligand exchange", "process": "Steps of this sort occur in a precursor's half-cycle of atomic layer deposition. These molecules and this surface are one of many combinations that were calculated for comparison, and need not be a working process.", "equation": "N–H* + N–AlCl₂* → (N)₂AlCl* + HCl", "notation": "A star marks what is bound to the surface. The atoms before a grafted atom count the surface's hydrogens that its ligands have taken, and it may be bonded to more.", "surface": "β-Si₃N₄(0001) with 6.0 NH₂ and 6.0 NH per nm², carrying the product of N–H* + AlCl₃ → N–AlCl₂* + HCl. Its Al atom is bonded to one N and two NH₂ of the face's own", "molecules": ["AlCl₃, aluminium trichloride", "HCl, hydrogen chloride"], "series": [{"series": "on several surfaces: first AlCl₃ monomer binds at X–H and loses Cl as HCl; and in this step the grafted group loses Cl as HCl to another X–H", "what_changes": "the surface", "here": "β-Si₃N₄(0001) with 6.0 NH₂ and 6.0 NH per nm²"}, {"series": "on β-Si₃N₄(0001) with 6.0 NH₂ and 6.0 NH per nm²: first MCl₃ binds at N–H and loses Cl as HCl; and in this step the grafted group loses Cl as HCl to another N–H", "what_changes": "the central atom M", "here": "Al"}, {"series": "on β-Si₃N₄(0001) with 6.0 NH₂ and 6.0 NH per nm²: first AlL₃ binds at N–H and loses L as HL; and in this step the grafted group loses L as HL to another N–H", "what_changes": "the ligand L", "here": "Cl"}, {"series": "on β-Si₃N₄(0001) with 6.0 NH₂ and 6.0 NH per nm²: AlCl₃ monomer loses one Cl after another, the first as it arrives from the gas", "what_changes": "the number of ligands already lost", "here": 1}], "method": {"slab": "The slab was cut from the bulk crystal, with five atomic planes. Its lowest layers are held at the bulk's places, and their cut bonds are capped with H. Its top was annealed with the learned potential PET-MAD-S 1.6, and r²SCAN+rVV10 then chose among several forms. The cell has r²SCAN+rVV10's own lattice constants. The crystal's own narrow channels run straight through the slab, to its held back. For this record DFT relaxed all but the 60 held atoms of the slab's 161 (AlSi₄₅N₆₉H₄₄Cl₂), in a periodic cell of 13.16 by 13.16 Å at 120° (1.50 nm²) that is 25 Å high. Any DFT that went into making the slab beforehand, as for its lattice constants, was done in our DFT code, another plane-wave PAW code.", "dft": "Plane-wave PAW DFT in VASP 6.6.1, with a cutoff of 500 eV, the Γ point alone, Gaussian smearing of 0.01 eV and a dipole correction. Each gas is one molecule in a box, at the same cutoff. The PAW datasets are VASP's Al, Cl_h, H_GW, N_GW_new and Si, whose projectors are applied in real space on slabs. Structures were converged on r²SCAN+rVV10's own forces, to 0.03 eV/Å unless a doubt says otherwise, by our optimiser, in which a learned potential only chooses the next point. Each energy is then a single point from a fresh start, with its total moment held at a whole number. Where a closed shell on a slab had orbitals that polarise easily, or a narrow gap, a start with opposed moments was tried too, and a triplet if that won, if the gap was narrow or, in r²SCAN+rVV10, if one atom had filled and empty levels close together. A molecule with a small gap was tried at other total moments. Other methods began from r²SCAN+rVV10's moments, and on a slab kept an open shell's total. The lowest state is given, and that search can miss a lower one. The values in HSE06-D3(BJ), rev-vdW-DF2 and RPBE are such single points on r²SCAN+rVV10's structures, and not those methods' own minima or saddles. RPBE has no dispersion term, so can put a state that dispersion binds, as it does a large adsorbed molecule, far too high. Short launches in RPBE start each run, seed its spins, and print the charges of r²SCAN+rVV10's orbitals, which they then hold still. Their energies and forces, of which VASP can warn, aren't used.", "search": "Paths were searched with the potential PET-MAD (PET-MAD-S 1.6, learned from r²SCAN without spin), with D3(BJ) added. From 20 choices of reacting atoms it relaxed 223 poses with the bonds half made, tried to climb from 34 of them to saddles, and drove the bonds from 20 other starts, and found 41 paths, repeats included. The choices were of these sorts: at an NH₂ bonded to one Al and one Si, with that group's own hydrogen; at an NH₂ bonded to one Si, with that group's own hydrogen; at an NH₂ bonded to one Si, with the proton brought to an NH bonded to two Si; at an NH₂ bonded to one Si, with the proton brought to an NH₂ bonded to one Si; at an NH bonded to two Si, with that group's own hydrogen; at an NH bonded to two Si, with the proton brought to an NH₂ bonded to one Si; at an NH bonded to two Si, with the proton brought to an NH bonded to two Si. A second learned potential made 155 further searches for saddles. 6 of the lowest paths were then tried in DFT. The record gives one that runs downhill from the gas if there is one, and otherwise the lowest, preferring those without side reactions. Each saddle has a negative curvature in DFT, and was followed down on both sides. A lower path, or another reaction altogether, may exist.", "clusters": "A value “on a cluster” is the slab's in HSE06-D3(BJ), plus the named method's less HSE06-D3(BJ)'s on H15AlCl2N6Si3, which is cut from each structure around the reacting atoms, with H on its 9 cut bonds. A gas is its own cluster. Those runs are PySCF's, all-electron and scalar-relativistic (X2C), with density fitting and no counterpoise correction. The functionals are in x2c-TZVPPall with added diffuse functions, and the VV10 and rVV10 terms are evaluated on densities that were converged without them. Whatever the cluster leaves out, such as most of a molecule's binding by dispersion, stays the hybrid's. As a test of the cut, the change from r²SCAN+rVV10 to HSE06-D3(BJ) in the barrier differs by 0.00 eV between cluster and slab, or 0% of that value. In six other cases, ωB97M-V's values on a cluster lay a mean 0.07 eV (6%) from its values on the whole slab in our DFT code, mostly binding more, and 0.19 eV (25%) for one adsorption.", "zero_point_terms": "They are harmonic, from the vibrations of 11 atoms at and around the reacting bonds, with all the others held. Each is for r²SCAN+rVV10's own states, and needn't suit a method whose value is between others. DFT's are from central differences of 0.03 Å, which soften the turning of an X–H, so that a free H₂'s or HF's reads up to about 200i cm⁻¹. "}, "known_errors": ["This sort of step missed our check against measurements. Against 4 measured apparent activation energies, of silanes with silica's OH and of water with Al–CH₃, with zero-point terms added, r²SCAN+rVV10 was off by 0.27 eV on average (31% of their mean size), and too low in 2. On the same structures the error was 0.26 eV (30%) in HSE06-D3(BJ), 0.28 eV (33%) in rev-vdW-DF2, 0.48 eV (56%) in RPBE. Of 5 differences over 0.3 eV between those cases, r²SCAN+rVV10 had the right sign in 3, and was off by 0.45 eV (55%) on average. One reference was measured in supercritical CO₂, and one is our slope through two measured rates. No barrier of a metal precursor, or on a nitride, was checked. As a rough test of energies, one molecule's ligand exchanges in r²SCAN+rVV10 released this share of a whole cycle's measured heat, which includes the film's condensation: 72% for Al₂O₃. These checks, and any counts of repeated searches, are from calculations in our DFT code, another code. On our DFT code's structures for 81 cases, VASP's barriers and energies differed from that code's by a mean 0.016 eV in r²SCAN+rVV10 (1.4% of their mean size), by 0.009 eV or less in HSE06-D3(BJ) and RPBE (under 1%), and by 0.031 eV in rev-vdW-DF2 (3%). In the 38 quickest of 64 cases that were repeated whole, r²SCAN+rVV10's values differed by a median 0.013 eV (1%). But three of those searches ended with another path or site, and had values up to fourfold, or 1.5 eV, apart.", "In 97 random steps of this kind, searched with one potential, a second search with twice the tries found a path more than 0.1 eV lower, or one with no barrier, in 16, where barriers averaged 0.9 eV. Three slower ones hadn't ended, and neither search can find a mechanism that wasn't among its routes.", "In our DFT code, a finer k-mesh moved barriers and reaction energies by under 0.01 eV on average (under 1%), and by 0.17 eV at most.", "Energies are electronic ones, extrapolated to no smearing, with no zero-point, thermal or entropy terms and no spin–orbit coupling. They hold for this slab and coverage, and the slab's size wasn't varied for this case."], "doubts": ["Some of these results are doubtful; see the notes after them."], "reacting_bonds": {"site_and_mechanism": "at an NH₂ bonded to one Al and one Si, with that group's own hydrogen", "bonds_to_break": ["N143–H144", "Al159–Cl161"], "pairs_that_the_search_drew_together": ["H144–Cl161"]}, "outcome": "Two saddles were found on the path. The path's largest rise is from the surface before the step to the products apart.", "values": [{"quantity": "barrier", "definition": "The energy of saddle 2 less that of the surface before the step. It's the path's largest rise from a minimum to a later saddle. The path itself starts 0.06 eV above the latter, and no barrier between those two was calculated. In RPBE, another of the path's saddles or minima gives a larger value, which is the one given.", "eV": {"r²SCAN+rVV10": 1.17, "HSE06-D3(BJ)": 1.16, "rev-vdW-DF2": 1.1, "RPBE": 0.83, "ωB97M-V on a cluster": 1.19}, "agreement": "The slab's 3 methods with dispersion span 0.07 eV, or 6% of r²SCAN+rVV10's value.", "zero_point_term_to_add_eV": {"r²SCAN+rVV10": -0.17}}, {"quantity": "reverse barrier, out of an earlier well", "definition": "The energy of saddle 1 less that of intermediate 1. It's the largest such rise on the way back from the path's end. Intermediate 1 comes before the step's own change is complete, and from the path's end back to it the largest rise is only 0.07 eV in r²SCAN+rVV10.", "eV": {"r²SCAN+rVV10": 0.25, "HSE06-D3(BJ)": 0.26, "rev-vdW-DF2": 0.26, "RPBE": 0.3, "ωB97M-V on a cluster": 0.22}, "agreement": "The slab's 3 methods with dispersion span 0.01 eV, or 4% of r²SCAN+rVV10's value.", "zero_point_term_to_add_eV": {"r²SCAN+rVV10": 0.0}}, {"quantity": "largest rise", "definition": "Each method's own largest rise from one state to a later one, between the reactants and the products, among the states that it calculated. In r²SCAN+rVV10 it's from the surface before the step to the products apart.", "eV": {"r²SCAN+rVV10": 1.51, "HSE06-D3(BJ)": 1.49, "rev-vdW-DF2": 1.4, "RPBE": 0.83, "ωB97M-V on a cluster": 1.5}, "agreement": "The slab's 3 methods with dispersion span 0.11 eV, or 7% of r²SCAN+rVV10's value.", "zero_point_term_to_add_eV": {"r²SCAN+rVV10": -0.2}}, {"quantity": "reaction energy", "definition": "The energy of the products apart less that of the surface before the step. It's negative where the step releases energy. The surface after was relaxed from this path's end, and may not be in its lowest form.", "eV": {"r²SCAN+rVV10": 1.51, "HSE06-D3(BJ)": 1.49, "rev-vdW-DF2": 1.4, "RPBE": 0.69, "ωB97M-V on a cluster": 1.5}, "agreement": "The slab's 3 methods with dispersion agree on the sign, and span 0.11 eV, or 7% of r²SCAN+rVV10's value. RPBE, without dispersion, has the same sign as r²SCAN+rVV10.", "zero_point_term_to_add_eV": {"r²SCAN+rVV10": -0.2}}, {"quantity": "reaction energy before anything leaves", "definition": "The energy of the path's end less that of the surface before the step.", "eV": {"r²SCAN+rVV10": 1.1, "HSE06-D3(BJ)": 1.08, "rev-vdW-DF2": 1.01, "RPBE": 0.6, "ωB97M-V on a cluster": 1.13}, "agreement": "The slab's 3 methods with dispersion agree on the sign, and span 0.09 eV, or 8% of r²SCAN+rVV10's value. RPBE, without dispersion, has the same sign as r²SCAN+rVV10.", "zero_point_term_to_add_eV": {"r²SCAN+rVV10": -0.16}}, {"quantity": "desorption energy of what leaves", "definition": "The energy of the products apart less that of the path's end. It includes the surface's relaxation afterwards, and no barrier to it was searched for.", "eV": {"r²SCAN+rVV10": 0.41, "HSE06-D3(BJ)": 0.41, "rev-vdW-DF2": 0.39, "RPBE": 0.08, "ωB97M-V on a cluster": 0.37}, "agreement": "The slab's 3 methods with dispersion agree on the sign, and span 0.02 eV, or 5% of r²SCAN+rVV10's value. RPBE, without dispersion, has the same sign as r²SCAN+rVV10.", "zero_point_term_to_add_eV": {"r²SCAN+rVV10": -0.04}}], "rate_constants": {"about": "log₁₀ of rates in s⁻¹ over one saddle at one site, by harmonic transition-state theory. Each takes its method's energies, and r²SCAN+rVV10's quantum vibrations of the atoms that the zero-point terms cover, with those under 50 cm⁻¹ raised to that. The spread is that of the methods with dispersion. It isn't the whole error, since tunnelling, other paths, anharmonic motion and the other atoms' entropy are left out. None is given where a barrier is too low for the theory, or from a molecule that the method binds by under 3kT. They haven't been checked against measurements, and aren't rates of growth or etching.", "tables": [{"of": "From the surface before the step over saddle 2. In RPBE another saddle or minimum gives a larger rise, so there the step is probably slower. The products lie above this saddle, so the whole step can be far slower.", "rates": [{"celsius": 100, "log10_per_second": {"r²SCAN+rVV10": 0.3, "HSE06-D3(BJ)": 0.4, "rev-vdW-DF2": 1.3, "RPBE": 6.3, "ωB97M-V on a cluster": 0.0}, "spread_in_decades": 1.3}, {"celsius": 200, "log10_per_second": {"r²SCAN+rVV10": 3.3, "HSE06-D3(BJ)": 3.4, "rev-vdW-DF2": 4.1, "RPBE": 8.1, "ωB97M-V on a cluster": 3.1}, "spread_in_decades": 1.0}, {"celsius": 300, "log10_per_second": {"r²SCAN+rVV10": 5.3, "HSE06-D3(BJ)": 5.4, "rev-vdW-DF2": 6.0, "RPBE": 9.2, "ωB97M-V on a cluster": 5.1}, "spread_in_decades": 0.9}, {"celsius": 400, "log10_per_second": {"r²SCAN+rVV10": 6.7, "HSE06-D3(BJ)": 6.8, "rev-vdW-DF2": 7.3, "RPBE": 10.1, "ωB97M-V on a cluster": 6.6}, "spread_in_decades": 0.7}]}, {"of": "Backwards from intermediate 1 over saddle 1.", "rates": [{"celsius": 100, "log10_per_second": {"r²SCAN+rVV10": 9.1, "HSE06-D3(BJ)": 9.0, "rev-vdW-DF2": 8.9, "RPBE": null, "ωB97M-V on a cluster": 9.5}, "spread_in_decades": 0.6}, {"celsius": 200, "log10_per_second": {"r²SCAN+rVV10": 9.8, "HSE06-D3(BJ)": 9.8, "rev-vdW-DF2": 9.7, "RPBE": null, "ωB97M-V on a cluster": 10.2}, "spread_in_decades": 0.5}, {"celsius": 300, "log10_per_second": {"r²SCAN+rVV10": 10.3, "HSE06-D3(BJ)": 10.3, "rev-vdW-DF2": 10.2, "RPBE": null, "ωB97M-V on a cluster": 10.6}, "spread_in_decades": 0.4}, {"celsius": 400, "log10_per_second": {"r²SCAN+rVV10": 10.7, "HSE06-D3(BJ)": 10.6, "rev-vdW-DF2": 10.6, "RPBE": null, "ωB97M-V on a cluster": 10.9}, "spread_in_decades": 0.3}]}]}, "notes": ["A separate search over sites and conformers found no product of this equation alone that lies more than 0.05 eV below this path's.", "HSE06-D3(BJ)'s exact exchange is on VASP's coarser grid (PRECFOCK = Fast). "], "states": {"about": "All of these are r²SCAN+rVV10's, unless a key names another method. An atom's number is its place in the cell, and a bonded neighbour is any atom within about 1.3 times the sum of the covalent radii, which at a saddle can be a mere contact. Energies count from the surface before the step, with any arriving gas far away. An imaginary wavenumber is from DFT's curvature along a direction that the optimiser's model gave, so its size is roughly a lower limit. Stiff vibrations are the harmonic ones above 1300 cm⁻¹, of the atoms around the reacting bonds alone. A slab's gap and edges are those of the whole thin slab at its k-points, surface states and underside included, so they aren't the material's own. Where a molecule has no bound empty level, its LUMO is a state of its box. The dipole is the whole cell's, and is positive where its positive end is on top. Bader's charges are from VASP's smooth valence density, in basins that critic2 found, and in tests lay up to 0.23 e from those of our DFT code (about 6% of Si's, and 10% of H's). ", "in_order": [{"state": "the surface before the step", "is": "a minimum", "energy_eV": 0.0, "lengths_Å": {"N143–H144": 1.02, "Al159–Cl161": 2.19, "H144–Cl161": 2.77}, "stiff_vibrations_per_cm": [1539, 1561, 3404, 3407, 3484, 3485], "bonded_neighbours_Å": {"N143": "H144 1.02, H149 1.02, Si90 1.81, Al159 2.15", "H144": "N143 1.02", "Al159": "N97 1.85, N143 2.15, N151 2.17, Cl161 2.19, Cl160 2.20", "Cl161": "Al159 2.19"}, "bader_charges_e": {"N143": -1.67, "H144": 0.45, "Al159": 2.42, "Cl161": -0.82}, "gap_eV": {"r²SCAN+rVV10": 4.1, "HSE06-D3(BJ)": 4.66}, "band_edges_from_the_vacuum_eV": {"r²SCAN+rVV10": {"highest_filled": -5.13, "lowest_empty": -1.03}, "HSE06-D3(BJ)": {"highest_filled": -5.73, "lowest_empty": -1.07}}, "dipole_e_Å": 0.01}, {"state": "the path's start", "is": "a minimum", "energy_eV": 0.06, "lengths_Å": {"N143–H144": 1.03, "Al159–Cl161": 2.19, "H144–Cl161": 3.15}, "other_bonds_since_the_reactants": "N133–Al159 formed, and N151–Al159 parted"}, {"state": "saddle 1", "is": "a saddle", "energy_eV": 1.03, "lengths_Å": {"N143–H144": 1.07, "Al159–Cl161": 3.21, "H144–Cl161": 1.92}, "stiff_vibrations_per_cm": [1536, 1568, 2603, 3446, 3519, 3612], "bonded_neighbours_Å": {"N143": "H149 1.02, H144 1.07, Si90 1.82, Al159 1.91", "H144": "N143 1.07", "Al159": "N97 1.82, N143 1.91, N133 1.98, Cl160 2.14, Si86 2.59", "Cl161": "none"}, "bader_charges_e": {"N143": -1.78, "H144": 0.51, "Al159": 2.41, "Cl161": -0.77}, "gap_eV": {"r²SCAN+rVV10": 4.17, "HSE06-D3(BJ)": 4.82}, "dipole_e_Å": -0.32, "other_bonds_since_the_reactants": "N133–Al159 formed, and N151–Al159 parted"}, {"state": "intermediate 1", "is": "a minimum", "energy_eV": 0.78, "lengths_Å": {"N143–H144": 1.09, "Al159–Cl161": 3.94, "H144–Cl161": 1.91}, "stiff_vibrations_per_cm": [1530, 1569, 2356, 3428, 3514, 3601], "bonded_neighbours_Å": {"N143": "H149 1.02, H144 1.09, Si90 1.82, Al159 1.90", "H144": "N143 1.09", "Al159": "N97 1.81, N143 1.90, N133 1.97, Cl160 2.12, Si86 2.59", "Cl161": "none"}, "bader_charges_e": {"N143": -1.8, "H144": 0.52, "Al159": 2.41, "Cl161": -0.77}, "gap_eV": {"r²SCAN+rVV10": 4.18, "HSE06-D3(BJ)": 4.84}, "dipole_e_Å": -0.42, "other_bonds_since_the_reactants": "N133–Al159 formed, and N151–Al159 parted"}, {"state": "saddle 2", "is": "a saddle", "energy_eV": 1.17, "lengths_Å": {"N143–H144": 2.37, "Al159–Cl161": 4.32, "H144–Cl161": 1.3}, "imaginary_wavenumber_per_cm": 232, "stiff_vibrations_per_cm": [1575, 2740, 3503, 3504, 3588], "bonded_neighbours_Å": {"N143": "H149 1.02, Si90 1.73, Al159 1.80", "H144": "Cl161 1.30", "Al159": "N143 1.80, N97 1.82, N133 2.00, Cl160 2.16, Si86 2.62", "Cl161": "H144 1.30"}, "bader_charges_e": {"N143": -1.96, "H144": 0.33, "Al159": 2.4, "Cl161": -0.35}, "gap_eV": {"r²SCAN+rVV10": 3.97, "HSE06-D3(BJ)": 4.55}, "dipole_e_Å": 0.08, "other_bonds_since_the_reactants": "N133–Al159 formed, and N151–Al159 parted"}, {"state": "the path's end", "is": "a minimum", "energy_eV": 1.1, "lengths_Å": {"N143–H144": 3.02, "Al159–Cl161": 4.3, "H144–Cl161": 1.31}, "stiff_vibrations_per_cm": [1574, 2584, 3509, 3540, 3596], "bonded_neighbours_Å": {"N143": "H149 1.01, Si90 1.71, Al159 1.78", "H144": "Cl161 1.31", "Al159": "N143 1.78, N97 1.81, N133 2.00, Cl160 2.18, Si86 2.63", "Cl161": "H144 1.31"}, "bader_charges_e": {"N143": -2.0, "H144": 0.36, "Al159": 2.4, "Cl161": -0.41}, "gap_eV": {"r²SCAN+rVV10": 3.93, "HSE06-D3(BJ)": 4.48}, "dipole_e_Å": 0.15, "other_bonds_since_the_reactants": "N133–Al159 formed, and N151–Al159 parted"}, {"state": "the surface after the step", "is": "a minimum", "stiff_vibrations_per_cm": [1573, 3502, 3544, 3587], "bonded_neighbours_Å": {"N143": "H149 1.01, Si90 1.71, Al159 1.79", "Al159": "N143 1.79, N97 1.82, N133 2.02, Cl160 2.16, Si86 2.63"}, "bader_charges_e": {"N143": -1.96, "Al159": 2.41}, "gap_eV": {"r²SCAN+rVV10": 3.91, "HSE06-D3(BJ)": 4.48}, "band_edges_from_the_vacuum_eV": {"r²SCAN+rVV10": {"highest_filled": -4.85, "lowest_empty": -0.94}, "HSE06-D3(BJ)": {"highest_filled": -5.44, "lowest_empty": -0.96}}, "dipole_e_Å": 0.25, "other_bonds_since_the_reactants": "N133–Al159 formed, and N151–Al159 parted"}, {"state": "the leaving gas", "is": "a molecule of HCl", "lengths_Å": {"H144–Cl161": 1.28}, "stiff_vibrations_per_cm": [2979], "bonded_neighbours_Å": {"H144": "Cl161 1.28", "Cl161": "H144 1.28"}, "bader_charges_e": {"H144": 0.3, "Cl161": -0.3}, "homo_lumo_gap_eV": {"r²SCAN+rVV10": 7.79, "HSE06-D3(BJ)": 8.3}}]}, "structures": {"about": "Positions in Å of the reacting groups and the atoms that hold them, with the vacuum along +z. The slab is periodic in its plane, so two bonded atoms may be printed a cell apart. The minima and saddles are r²SCAN+rVV10's.", "the path's start": "Si86 1.48 9.85 12.95; Si90 -2.74 7.82 12.96; N97 -0.21 9.90 13.01; N133 1.64 9.02 14.52; N143 -2.29 8.80 14.39; H144 -2.80 9.68 14.25; H149 -2.69 8.37 15.22; Al159 -0.41 9.20 14.77; Cl160 -0.37 7.44 16.18; Cl161 -0.69 10.72 16.34", "saddle 1": "Si86 1.49 9.85 12.92; Si90 -2.68 7.77 12.99; N97 -0.20 10.05 12.97; N133 1.49 8.79 14.37; N143 -1.99 8.39 14.55; H144 -2.59 9.16 14.99; H149 -2.05 7.62 15.21; Al159 -0.37 9.41 14.67; Cl160 0.07 10.11 16.64; Cl161 -3.01 10.85 15.79", "saddle 2": "Si86 1.48 9.87 12.93; Si90 -2.67 7.80 13.04; N97 -0.20 10.07 12.94; N133 1.43 8.85 14.44; N143 -2.07 8.54 14.48; H144 -3.08 10.00 16.06; H149 -2.49 8.10 15.29; Al159 -0.49 9.39 14.60; Cl160 -0.44 10.38 16.51; Cl161 -4.11 10.17 16.83", "the path's end": "Si86 1.47 9.87 12.93; Si90 -2.67 7.79 13.04; N97 -0.20 10.08 12.93; N133 1.41 8.87 14.46; N143 -2.08 8.55 14.46; H144 -2.70 10.36 16.78; H149 -2.65 8.36 15.27; Al159 -0.52 9.40 14.58; Cl160 -0.51 10.40 16.52; Cl161 -3.99 10.24 16.97"}, "notes_on_the_results": {"doubts": ["At saddle 2 none of the step's own bonds is clearly forming or breaking: each is either well beyond a bond's length or little changed by the unstable mode, in which H144 moves most. So it's either a very loose saddle or that of another motion on the way, such as a group's turning. Values that rest on it are this path's, and a better path may lie lower."]}, "run_times": ["search for the lowest product with the learned potential PET-MAD and D3(BJ), 2 runs (161 to 163 atoms): 446 to 980 s each on 16 vCPUs (AMD EPYC, Intel Xeon).", "first guesses at the step's saddles with the learned potential PET-MAD and D3(BJ), 2 runs (161 to 163 atoms): 984 to 1,194 s each on 16 vCPUs (AMD EPYC).", "relaxations with a learned potential, and not DFT, 2 runs (159 to 161 atoms): 25 to 26 s each on one shared H100.", "checks of the proposed structures with the learned potential PET-MAD and D3(BJ), 3 runs (161 to 163 atoms): 60 to 271 s each on 8 vCPUs (AMD EPYC).", "search for the step's paths with the learned potential PET-MAD and D3(BJ) (161 atoms): 12,873 s on 16 vCPUs (AMD EPYC).", "searches for saddles and their ends with a learned potential, and not DFT, 3 runs (161 atoms): 11 to 201 s each on one shared H100.", "single points of a molecule or a capped cluster in HSE06-D3(BJ), ωB97M-V, r²SCAN+rVV10, in a triple-zeta basis, in PySCF, 6 runs (25 to 27 atoms): 166 to 288 s each on 16 vCPUs (AMD EPYC, Intel Xeon).", "single points of a molecule or a capped cluster in HSE06-D3(BJ), ωB97M-V, r²SCAN+rVV10, in a triple-zeta basis, in PySCF (2 atoms): 9 s on 8 vCPUs (Intel Xeon)."]}